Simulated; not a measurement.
{"formula": "SbI3", "space_group": "R-3", "property": "point defect", "of": {"defect": "Sb vacancy"}, "method": {"name": "r²SCAN+rVV10 supercell at one k-point, searched from several starting structures in PBEsol, corrected for its size, and set against HSE06's band edges", "program": "VASP 6.6.1, with our DFT code for the band edges and the permittivity, and pydefect 0.10.1 for the correction", "known_error": "This sort of defect wasn't checked systematically, but donors' levels deeper than 0.1 eV were 0.4 eV from measured ones on average, and anion vacancies' 0.6 eV, and localised holes were up to 0.8 eV too deep; formation energies were 0.5 eV off for Schottky and Frenkel pairs, nearly all in halides, and a like calculation of neutral oxygen vacancies was 0.8 eV off."}, "notes": ["Charges from +3 to −3 were calculated, in a supercell of 48 atoms whose images lie 13.3 Å apart. There, at one mean-value k-point, away from Γ, VASP relaxed 42 defect structures with PBEsol, and then, with r²SCAN+rVV10, the best at each charge that the defect held. A relaxation stops, often at its first step in the second functional, once it is predicted to gain under 4 meV more in the first or 8 meV in the second, and that gain is counted. One that runs out of steps may have up to 50 meV left. The size correction (after Kumagai and Oba) uses a static permittivity of 7 to 22 by axis.", "At a charge of −1 or above, the vacancy's holes can bond the anions around it in many ways. So further starting structures brought those anions together, or moved one towards the empty site. The most promising new structures, if any, were also relaxed in r²SCAN+rVV10, and count where it finds them clearly lower. A still lower one isn't ruled out.", "The remaining notes are on the crystal's structure and ground state.", "The gap of a halide in r²SCAN+rVV10 is typically 25 to 35% too narrow, by our tests.", "With spin–orbit coupling a gap in r²SCAN+rVV10 is usually too narrow, so it needn't be nearer the real one than the gap without."], "caution": "Some of these results are doubtful; see the notes after them.", "values": {"host_band_gap_eV": 2.61, "stable_charges": [1, -2, -3], "further_charges_may_be_stable": true, "transition_levels": [{"charges": "+1/-2", "above_valence_band_eV": 0.52, "below_conduction_band_eV": 2.09}, {"charges": "-2/-3", "above_valence_band_eV": 0.82, "below_conduction_band_eV": 1.8, "kind": "hole localised at the defect"}], "formation_energy_with_fermi_level_at_valence_band_top_eV": {"+1": 2.28, "0": 2.86, "-1": 3.36, "-2": 3.85, "-3": 4.67}, "formation_energy_with_fermi_level_in_mid_gap_eV": 0.75, "growth_for_these_energies": {"chemical_potentials_from_elements_at_0_K_eV": {"Sb": 0.0}, "in_equilibrium_with": ["elemental Sb"]}, "unpaired_electrons": {"+1": 0, "-2": 1, "-3": 0}, "capture_of_a_carrier": {"charge_before": -2, "captures": "electron", "zero_phonon_line_eV": 1.8, "relaxation_energy_eV": 0.76, "mean_phonon_energy_meV": 14, "huang_rhys_factor": 56.0, "classical_barrier_to_nonradiative_capture_eV": 0.35, "emission_peak_if_radiative_eV": 1.04, "emission_width_at_300_K_eV": 0.47}}, "structure": {"cell": {"a": 7.424, "c": 20.703}, "sites": [["Sb", "6c", 0, 0, 0.1683], ["I", "18f", 0.0058, 0.3366, 0.919]], "relaxed_in": "r²SCAN+rVV10", "starting_structure": "a measured one from the Crystallography Open Database"}, "ground_state": {"method": "r²SCAN+rVV10", "program": "our DFT code", "energy_above_hull_meV_per_atom": 0, "magnetic_order": "none"}, "notes_on_the_results": {"notes": ["Aligned by the mean electrostatic potential, HSE06's valence-band top lies 0.23 eV below r²SCAN+rVV10's, and its conduction-band bottom 0.14 eV above r²SCAN+rVV10's, whose gap is 2.25 eV with the supercell's settings. These values leave out spin–orbit coupling, which narrows the ground state's gap by 0.41 eV. Unless it is said below, a deep level stays put while those edges move, so its depth changes by that edge's shift.", "The level (+1/−2) takes more than one electron at once, but there the charge 0 lies 0.06 eV higher and −1 lies 0.03 eV higher, so near that a negative U isn't shown. At the level (−2/−3) the hole is localised on a pair of I that were 4.18 Å apart. Its energy is taken from the orbital that it empties, in the distorted cell with that orbital filled, since r²SCAN would spread it out, and moves with the valence-band top from r²SCAN to HSE06.", "At a charge of −3, its 6 nearest I (at first 3.00 to 3.07 Å away) move about 0.05 Å inwards. At a charge of +1, one I atom nearby moves 2.7 Å, into the empty site, and then has 4 I at 2.93 to 3.00 Å. At a charge of −2 the defect has the localised hole. It is shared by two I, which close from 4.18 to 3.38 Å and hold 42% of its orbital each. Two other bonds of 2.79 Å, each between one I and one Sb, lengthen by 0.20 Å.", "At a charge of −1 it or the atoms near it can rearrange, but the best such structure that was found misses being stable by 0.03 eV where it comes nearest: one I atom nearby moves 2.0 Å towards the site, and then has 2 I at 2.92 to 2.97 Å and 1 Sb at 3.49 Å.", "By these energies the crystal can't form from I₂ at 1000 K and 1 bar (−1.06 eV for I), so the growth that needs the least of that gas is taken, whether or not it is the best.", "At a charge of −2 the defect can capture an electron from the conduction-band bottom, which frees 1.80 eV. The atoms then move, by 10.1 amu^½ Å in mass-weighted distance, and give 0.76 eV to phonons, so the emission peaks at 1.04 eV. Of that relaxation, 0.14 eV is the correction for the cell's size, mostly for the ions' polarisation beyond it. The motion and its forces are only those within the cell. By the forces that set off that motion, the phonons' mean energy is 14 meV, and so the Huang–Rhys factor is 56. That makes the band 0.24 eV wide at half its height in the cold, and 0.47 eV at 300 K. The two states' parabolas cross 0.35 eV up, which is the classical barrier to capture without light. Any error in HSE06's gap passes into these energies. Stiff modes rule the phonons' mean energy, so the Huang–Rhys factor is a lower bound. The electron is taken from its band's edge, though by this method it first traps itself in this crystal, by 0.41 eV, which would lower the zero-phonon line by as much. In our tests in GaN, this method's emission peaks were 0.15 to 0.9 eV too low.", "Whether the perfect crystal traps a hole as deeply isn't known.", "With the Fermi level less than 1.06 eV below the conduction-band bottom its energy is below zero, so it would form until it had pushed the Fermi level back.", "At a charge of +1 it has in effect become I on Sb's site beside a vacancy of I. No barrier to that change was calculated, so a plain vacancy may persist, with other levels. Only the nearest neighbours are listed, so longer bonds may be left out. HSE06 often makes so wide a gap too narrow, by a few tenths of an eV or, in the widest, by over 2 eV, so levels may lie further from one edge or both than is given, and one just inside the true gap may be missed. The edges' error also passes into the formation energies of charged states, and of those with a shallow or localised carrier."]}, "run_times": {"this_property": ["Our DFT code, r²SCAN single point, 2 runs (8 atoms): 9 s (3×3×3 k-mesh) and 13 s (5×5×5 k-mesh) on 4 vCPUs (AMD EPYC).", "Our DFT code, r²SCAN single point with band energies, 3 runs (8 atoms, 3×3×3 k-mesh): from 11 s (bands at 15 k-points) to 17 s (bands at 51 k-points) on 4 vCPUs (AMD EPYC), summing to 43 s.", "Our DFT code, HSE06 single point with band energies (8 atoms, 3×3×3 k-mesh, bands at 6 k-points): 50 s on 16 vCPUs (AMD EPYC).", "Our DFT code, r²SCAN single point with band energies (8 atoms, 4×4×4 k-mesh, bands at 4 k-points): 12 s on 4 vCPUs (AMD EPYC).", "Our DFT code, r²SCAN DFPT Γ-point phonons, permittivity and Born charges with their ground state (8 atoms, 4×4×4 k-mesh, further k-points of its own for the field's response): 23 s on 16 vCPUs (AMD EPYC).", "pydefect, finite-size charge corrections, 52 runs: 2 to 4 s each on 4 vCPUs, summing to 1.9 min.", "Its runs, timed or not, include those on the perfect crystal, and any on an element, but not those behind its hull of competing phases."]}}